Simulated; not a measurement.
{"material": "Cu(001) on ReO₃(110) (rhenium trioxide structure)", "family": "metal films on metallic oxides", "design": {"metal": "Cu(001)", "substrate": "ReO3(110)"}, "interface": "Cu(001) on ReO₃(110) (rhenium trioxide structure)", "metal_structure": "fcc", "model": "A clean film on a clean face, at 0 K. It is strained to a common cell with at least six of its atoms to a layer, and never to a smaller one or a multiple of that, even where the two lattices match, so it usually meets the face at many different sites. The work of adhesion is the work to part them, or twice the metal's surface energy if that is less. The contact angle follows from it by the Young–Dupré equation.", "method": "r²SCAN+rVV10 with PAW at 450 eV, in the DFT code. The learned potential PET-MAD searched for the face's reconstruction and the film's placing, and DFT relaxed the lowest that it found, with the ceramic's lower half held and the film's outer layers rigid. There is no dipole correction. The ceramic's surface energy is that of the lowest reconstruction that PET-MAD found in short searches of the face's smallest cell and of larger ones, by r²SCAN+rVV10, with its own PAW datasets and a smooth cutoff centred on 540 eV. It was relaxed on the slab's top, and the underside's share was taken off, so that the value is for a slab with it on both faces. A longer search might lower it. Each material's crystal, the ceramic's surface energy, the metal's and an insulator's band edges were calculated once beforehand, and aren't among this design's timed runs. The crystals and edges are from the DFT code, and a surface energy whose method isn't given above is from the DFT code.", "check_against_measurements": {"summary": "No measurement of wetting was found for these crystals, so the values are unchecked. On insulating oxides and halides, the same method's changes were 0.73 J/m² off, against 0.84 for predicting none.", "properties": {}}, "known_limit": "There is no Hubbard U, and no spin unless the metal is a magnet, so the oxide's metal ions at the cut face may be poorly described.", "warnings": ["This face is polar, so half of its outermost plane was moved to the slab's other side. A real one may be compensated otherwise."], "caution": "Some of these results are doubtful; see the notes after them.", "work_of_adhesion_J_per_m2": null, "work_to_part_J_per_m2": null, "work_to_part_before_sides_relax_J_per_m2": null, "work_to_part_by_PET_MAD_J_per_m2": null, "given_back_as_sides_relax_J_per_m2": null, "contact_angle_degrees": null, "metal_surface_energy_J_per_m2": 2.02, "ceramic_surface_energy_mean_of_both_faces_J_per_m2": 0.85, "first_layer_above_highest_ceramic_atom_angstrom": 1.26, "first_layer_to_nearest_ceramic_atom": {"Cu–O": {"least_angstrom": 1.93, "mean_angstrom": 2.12, "film_atoms": 6, "film_atoms_near_the_least": 6, "near_means_within_angstrom": 0.35}, "Cu–Re": {"least_angstrom": 3.44, "mean_angstrom": 3.59, "film_atoms": 6, "film_atoms_near_the_least": 6, "near_means_within_angstrom": 0.35}}, "in_the_top_angstrom_of_a_cell_of_the_bare_face": "1 O, for the reconstruction under the film", "area_angstrom2": 39.6, "film_principal_strains": [0.0504, -0.0097], "angle_as_laid_between_film_shortest_in_plane_bond_and_face_shortest_repeat_degrees": 0.0, "k_mesh": [5, 4, 1], "crystals": ["ReO₃ is indexed in Pm-3m, with a = 3.740 Å, as DFT relaxed it. It started from the Crystallography Open Database's entry 1010031, which PET-MAD relaxed first."], "structure_relaxed_by_PET_MAD": {"cell_angstrom": [[-5.29, 0.0, 0.0], [0.0, -7.481, 0.0], [0.0, 0.0, 28.933]], "elements": ["O", "O", "Re", "Re", "O", "O", "O", "O", "O", "O", "Re", "Re", "O", "O", "O", "O", "O", "O", "Re", "Re", "O", "O", "O", "O", "O", "O", "Re", "Re", "O", "O", "O", "O", "Cu", "Cu", "Cu", "Cu", "Cu", "Cu", "Cu", "Cu", "Cu", "Cu", "Cu", "Cu", "Cu", "Cu", "Cu", "Cu", "Cu", "Cu", "Cu", "Cu", "Cu", "Cu", "Cu", "Cu"], "positions_angstrom": [[-0.023, -3.739, 5.5], [-0.023, -7.48, 5.5], [-5.28, -3.743, 7.196], [-5.28, -0.003, 7.196], [-5.279, -1.871, 7.261], [-5.279, -5.611, 7.261], [-3.839, -3.74, 8.269], [-3.839, -7.48, 8.269], [-1.383, -3.74, 8.324], [-1.383, -7.48, 8.324], [-2.642, -3.74, 9.772], [-2.642, -7.48, 9.772], [-2.646, -1.87, 9.753], [-2.646, -5.61, 9.753], [-1.322, -3.74, 11.059], [-1.322, 0.0, 11.059], [-3.967, -3.74, 11.059], [-3.967, 0.0, 11.059], [0.0, -3.741, 12.355], [0.0, -0.002, 12.36], [-5.29, -1.872, 12.399], [-5.29, -5.613, 12.404], [-4.025, -3.742, 13.812], [-4.024, -7.487, 13.83], [-1.276, -3.741, 13.807], [-1.281, -7.487, 13.82], [-2.651, -3.743, 14.952], [-2.648, -7.484, 14.97], [-2.649, -1.871, 15.035], [-2.648, -5.615, 15.027], [-2.712, -3.747, 16.792], [-2.677, -0.003, 16.871], [-1.315, -3.759, 18.132], [-1.376, -1.25, 18.145], [-1.378, -6.267, 18.142], [-4.107, -3.76, 18.132], [-4.048, -1.248, 18.152], [-4.053, -6.268, 18.153], [-2.715, -5.009, 19.897], [-2.714, -2.508, 19.898], [-2.716, -0.019, 19.94], [-0.071, -5.012, 19.849], [-0.069, -2.504, 19.848], [-0.074, -0.018, 19.884], [-1.395, -3.758, 21.653], [-1.395, -1.264, 21.653], [-1.395, -6.251, 21.653], [-4.04, -3.758, 21.653], [-4.04, -1.264, 21.653], [-4.04, -6.251, 21.653], [-2.717, -5.005, 23.433], [-2.717, -2.511, 23.433], [-2.717, -0.018, 23.433], [-0.072, -5.005, 23.433], [-0.072, -2.511, 23.433], [-0.072, -0.018, 23.433]]}, "structure_relaxed_by_DFT": {"cell_angstrom": [[-5.29, 0.0, 0.0], [0.0, -7.481, 0.0], [0.0, 0.0, 28.933]], "elements": ["O", "O", "Re", "Re", "O", "O", "O", "O", "O", "O", "Re", "Re", "O", "O", "O", "O", "O", "O", "Re", "Re", "O", "O", "O", "O", "O", "O", "Re", "Re", "O", "O", "O", "O", "Cu", "Cu", "Cu", "Cu", "Cu", "Cu", "Cu", "Cu", "Cu", "Cu", "Cu", "Cu", "Cu", "Cu", "Cu", "Cu", "Cu", "Cu", "Cu", "Cu", "Cu", "Cu", "Cu", "Cu"], "positions_angstrom": [[-0.023, -3.739, 5.5], [-0.023, -7.48, 5.5], [-5.28, -3.743, 7.196], [-5.28, -0.003, 7.196], [-5.279, -1.871, 7.261], [-5.279, -5.611, 7.261], [-3.839, -3.74, 8.269], [-3.839, -7.48, 8.269], [-1.383, -3.74, 8.324], [-1.383, -7.48, 8.324], [-2.642, -3.74, 9.772], [-2.642, -7.48, 9.772], [-2.646, -1.87, 9.753], [-2.646, -5.61, 9.753], [-1.322, -3.74, 11.059], [-1.322, 0.0, 11.059], [-3.967, -3.74, 11.059], [-3.967, 0.0, 11.059], [-0.002, -3.74, 12.352], [-0.0, -0.0, 12.359], [-5.29, -1.87, 12.39], [-5.289, -5.611, 12.392], [-4.017, -3.738, 13.796], [-4.011, -7.482, 13.81], [-1.296, -3.739, 13.78], [-1.288, -7.482, 13.802], [-2.652, -3.74, 14.938], [-2.645, -7.48, 14.954], [-2.644, -1.866, 15.043], [-2.645, -5.614, 15.036], [-2.711, -3.744, 16.774], [-2.662, 0.003, 16.858], [-1.316, -3.759, 18.112], [-1.367, -1.255, 18.115], [-1.363, -6.263, 18.11], [-4.11, -3.76, 18.11], [-4.062, -1.254, 18.126], [-4.059, -6.267, 18.119], [-2.713, -5.013, 19.841], [-2.714, -2.507, 19.842], [-2.713, -0.019, 19.879], [-0.07, -5.016, 19.804], [-0.072, -2.504, 19.807], [-0.071, -0.019, 19.835], [-1.392, -3.76, 21.576], [-1.392, -1.266, 21.576], [-1.392, -6.253, 21.576], [-4.037, -3.76, 21.576], [-4.037, -1.266, 21.576], [-4.037, -6.253, 21.576], [-2.714, -5.006, 23.356], [-2.714, -2.513, 23.356], [-2.714, -0.019, 23.356], [-0.069, -5.006, 23.356], [-0.069, -2.513, 23.356], [-0.069, -0.019, 23.356]]}, "notes_on_the_results": {"warnings": ["The ceramic's top, from which the height is taken, is at its highest O, and 0.24 Å above the bare face's. Of the atoms in its outer 1 Å, 2 of 2 O have risen by 0.16 to 0.24 Å.", "The film wasn't laid on the reconstruction whose surface energy is given, but on a costlier one. On the lower one its height, its structure and any barrier could differ a good deal."], "why_null": "Values of work_of_adhesion_J_per_m2, work_to_part_J_per_m2, work_to_part_before_sides_relax_J_per_m2, work_to_part_by_PET_MAD_J_per_m2, given_back_as_sides_relax_J_per_m2 and contact_angle_degrees that aren't known to be sound are left out."}, "run_times": ["search of a film's placings with PET-MAD (56 atoms): 53 s on 16 vCPUs (AMD EPYC).", "r²SCAN+rVV10 relaxation of a slab, 5 runs (24 to 56 atoms): 37 to 135 s each on 16 vCPUs (AMD EPYC)."]}